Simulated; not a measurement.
{"film": "Co", "face": "Co(0001)", "precursor": "CoCl2", "co_reactants": ["CH3CH2OH"], "about": "A calculated cycle of thermal atomic layer deposition (ALD), in growth on one face of the film itself, so it says nothing of nucleation on another material. Its values are calculated, and use a measurement only where they say so. The precursor and the process may never have been tried, and volatility wasn't calculated. * marks an adsorbed species, (g) a gas and (s) a solid. Formulas show which atoms are joined, and no multiple bonds.", "caveat": "In rev-vdW-DF2's tests of this slab with Cl, CO and an adatom, a finer k-mesh than the energies' moved an energy of adsorption by up to 0.02 eV (1.2%), a wider cell (where the site was the same) by 0.01 eV (0.7%), and more held layers by 0.02 eV (0.9%), where the percentages are of those energies' mean size. r²SCAN+rVV10 makes the clean slab a stronger magnet than rev-vdW-DF2 does (1.80 μB an atom against 1.67), and can stand apart on it: counted from CH₄ and H₂, it puts a C atom 0.67 eV higher, against at most 0.13 on the pure metals without spin.", "series": ["Thermal ALD on Co(0001) with CH3CH2OH, in which the metal's precursor changes", "Thermal ALD on Co(0001) from CoCl2, in which the co-reactant changes", "Thermal ALD from CoCl2 and CH3CH2OH, in which the film or its face changes"], "conditions": "CoCl2 at 10 Pa for 2 s, then CH3CH2OH at 100 Pa for 10 s, each followed by 5 s in vacuum. Single CoCl2 units are in equilibrium with larger molecules, which are taken to land as such units with no barrier.", "method": {"slab": "The slab was cut from the crystal at rev-vdW-DF2's lattice (a = 2.478, c = 4.003 Å), and is 6.0 Å thick, with its lowest 50% of atoms held. It's a magnet in rev-vdW-DF2, with up to 1.7 μB on an atom, and the learned potentials that proposed its structures take no spin.", "dft": "Plane-wave PAW DFT in our DFT code. Each adsorbed fragment and each step was calculated alone on a slab about 11 to 14 Å wide. Learned potentials proposed poses and paths, and rev-vdW-DF2 gave the structures and the adsorbates' harmonic vibrations. r²SCAN+rVV10, optB88-vdW and RPBE are single points on those. optB88-vdW is close kin to rev-vdW-DF2, so their agreement shows little. RPBE has no dispersion, and can leave a molecule unbound on those structures, which acts as a false barrier to its landing, so its kinetics means little for bulky precursors.", "network": "The steps were listed by rule: the loss of each ligand, the scissions of small fragments, chosen transfers of H and of ligands, and the ways to volatile products. A step outside that list may be faster. A metal complex or silane that any of our cycles doses is taken only in the pose in which it lands, even where a step makes it on the face. Some have a form that is lower by 0.2 to about 2 eV, so such a step can be far too slow. A larger ligand breaks down only by the one or two routes that a rough search with the learned potential PET-MAD found easiest, and takes H in one order. That choice matters: for one Ru precursor, adding other cycles' carbon fragments cut the growth 7 to 600 times, and the precursor's own deposition thousands of times.", "rates": "Harmonic transition-state theory, on the adsorbates' own modes less a saddle's lowest, with those under 50 cm⁻¹ raised to that, and ideal gases with their full entropy. There's no tunnelling, and equivalent paths count once. Diffusion and a molecule's landing in its adsorbed state are assumed to have no barrier. An atom joins or leaves a solid, with no barrier, as a bare adatom. On a flat face a lone one usually lies well above the solid, so the last ligand may leave more easily at a real step or island. A metal atom can also do so with one of the face's O, as at a kink, and in a further run with one halogen. Either can give etching, which may or may not be real. Where DFT's layers of a compound film's own elements, or of Al or Zn, gather into islands, atoms also pass straight between those and the solids, which can speed etching as well as growth, though a step's values are a lone adatom's. Other atoms first have to leave theirs.", "simulation": "Our own mean-field rate equations, with 15 sites a nm² and nothing fitted to measurements, ran from the clean face for up to 100 cycles. Residues can go on building up for thousands, so even a growth that isn't marked as still changing may later fall, or stop. By-products never return, one with a metal, Si or B but no C or H leaves no faster than its vapour pressure in that functional allows (where it isn't also a reactant, and the calculated solids and 100 Pa of O2 can make it up; RPBE's is often many powers of ten above the others', and can give false etching), and the face keeps its structure. In a cycle, residues stay on top and block the face, and a solid that their chemical potentials favour is only noted. The precursor was also run by itself, on the steps that all its cycles on this face share, and once more with its metal's carbides, nitrides, oxides and phosphides free to grow and one atomic layer of the film within reach. Any carbon of its own can also become graphite, with no barrier, in a third such run, and in no other. In those three its own O, and its N except on a nitride, are crowded as its other fragments are. No other solid has a surface of its own, so the model can miss the growth of an oxide that ends a real window. The cycles ended sooner only where they repeated exactly, or were very slow to integrate. Any others are marked as still changing if their deposit varied by over 5% plus 0.005 atoms a nm² in the last 30, unless they swing. A swing's mean can depend on the time steps. Bare foreign adatoms that are under 1e-20 a site name no solid, unless the face also holds islands of them, or bare carbon chains.", "crowding": "A fragment's binding weakens as in DFT's layers of it, or of one with the same two or more atoms other than H, and steeply beyond the densest, which a small cell can make too sharp for a large ligand. Any other, and NH3, is raised by the layer's spreading pressure times its van der Waals footprint, and if it's volatile by at most its binding. Any attraction in DFT's layers is left out, unless single atoms gather into islands. A gas with a calculated vapour pressure counts as volatile above 1e-4 Pa, a sharp switch that can itself start or stop the growth. Only this cycle's own layers lend their curves, so another cycle on this face may crowd the same fragment differently. A molecule that may lie on top of the layer takes almost no room, so one that evaporates slowly can pile up past a layer. A metal complex's saddle is raised as its reactants are, and any other by the mean of its two sides. There are no hydrogen bonds between unlike species, so NH3 and H2O are hindered too much. In 5678 of our rev-vdW-DF2 calculations of a fragment or a saddle in a layer of another, made after this rule was chosen, the mean rise was 0.52 eV, and 0.80 eV by this rule, whose mean error was 0.50 eV (77% of the rises' mean size). 40% of those layers were of O, CO, Cl or F, and 75% on pure metals. A full layer can jam, since a step's products need their whole size in it, which can give a false lack of growth. Growth can be very sensitive to those sizes: making one residue 7% smaller cut one cycle's a hundredfold, and giving fragments that differ only in H their own sizes, in place of one, moved some onsets by over 200 K, in several functionals alike. The model also assumes that H crowds only H, that bare metal atoms crowd only each other, that a co-reactant's own O, N, halogen, Si, B, Al or Zn species crowd only each other (but for O beside a halide or oxide precursor), and that all the rest crowd each other. In DFT's layers those groups do crowd each other. The assumption stands in for a real layer's defects and for reactions on top of it, so the groups' amounts can add up to more than a real face holds. One further run has a single group. Where a layer was calculated in two cells, and its lone fragment binds more strongly in the wider one than in the narrower, that gain is left out, as is any smaller repulsion."}, "checks_against_measurements": ["This model missed our pass mark against published processes (70% of each outcome right, and temperatures within 50 K, better than guessing their median and 75% in order). So did an earlier version, whose cases guided its changes. It ran at its own doses, on flat faces, and is fitted to no case, but wasn't built blind to any. Growth counted, self-limited or not, at any temperature that the paper tried, unless one foreign solid stayed favoured. The figures are rev-vdW-DF2's. Its new cases are too few for a pass. Of 6 processes that grew the metal, it grew it in 3, but all of those are just old cases with one more dose. In 6 that grew an oxide or a nitride, it grew no metal, but nothing else either. For 7 precursors, its temperatures of decomposition were a mean 219 K from the published ones (42% of the absolute temperature; +162 K with its sign), or 120 K (23%; +40 K) if their carbon can become graphite, against 85 K for guessing their median. Many of the published ones are only upper bounds, and one is disputed. On the old cases, which are no test of the changes, it grew the metal in 19 of the 24 that did (RPBE in 4, and rev-vdW-DF2 in 2 if every adsorbate crowds every other), and wrongly in 3 of the 11 that didn't. It was off by 78 K (16%; +58 K) in 18 lowest reported temperatures of growth, against 47 K for guessing, and by 267 K (50%; +255 K) in 8 of decomposition, or 126 K (24%; +37 K) with graphite, against 86 K. Temperatures outside 50 to 650 °C count as those ends, and without graphite 9 of the 15 precursors didn't decompose below 650 °C. Most of the processes that grew the metal burn the ligands of Ru, Rh or Ir, and none confirms the model's growth from a chloride, or of a silicide or an aluminide.", "The model also missed our pass mark on published processes for Co, Cu, Ni, Pt, W and four nitrides, with no silicide or aluminide among them. They were listed beforehand, but the model was then changed after runs on closely related cycles, and a few weren't calculated. In rev-vdW-DF2 it grew the metal in 13 of 15 that did (7 if every adsorbate crowds every other, and 4 in RPBE), though two of those were only a Cu precursor's own decomposition. The count stayed at 13 until more of nitrogen's steps were added, which made it 14, but that came after these results had been seen, so the gain is no test. It grew the metal in just 2 of 12 more that had been set aside as poorer tests. It grew a conducting nitride in 2 of 10 that did, and only from 450 °C. Of 28 that gave an oxide, another nitride or nothing, it wrongly grew the conductor in 11 (4 with that crowding), and nothing in 14. With O₂ or O₃ as the only co-reactant, all 12 processes of Co, Cu, Ni and W really gave oxides, but it gave the metal in 7. It was off by a mean 122 K (23% of the absolute temperature; +89 K with its sign) in 11 lowest reported temperatures of growth, most of all on the nitrides, against 79 K for guessing their median. In 11 temperatures of decomposition, many only bounds and none on Cu or Ni, it was off by 264 K (51%; +264 K), or 135 K (26%; +84 K) with graphite, against 66 K. Those figures count as 650 °C the 2 that didn't grow below that, and the 7 that didn't decompose (1 with graphite).", "Against the tabulated enthalpies of 26 whole reactions of 12 precursors (halides, carbonyls and RuO₄), for each molecule of precursor, the mean absolute error was 1.57 eV (47% of the mean size) in rev-vdW-DF2, 1.59 (47%) in r²SCAN+rVV10, 1.94 (57%) in optB88-vdW and 1.76 (52%) in RPBE. Every one was too far uphill in every method, so the methods' spread doesn't show this error. VASP repeated three of them in all but RPBE, and was a further 0.05 to 0.36 eV uphill (2% to 13% of the error). In rev-vdW-DF2, 93 differences between them of over 0.3 eV (5.1 on average) were 15% off, and 95% had the right sign. So rev-vdW-DF2 missed our pass mark (0.5 eV and 15%). For 3 that burn two precursors' ligands, the mean absolute error was 5.53 eV (8.9% of the mean size) in rev-vdW-DF2, 4.46 (7.1%) in r²SCAN+rVV10, 5.67 (9.1%) in optB88-vdW and 4.88 (7.8%) in RPBE. So rev-vdW-DF2 missed our pass mark (the same).", "Against 15 barriers of small molecules on Ru, Rh, Ir and NiAl, derived from measurements (three are those of functionals that match molecular beams, one of them RPBE), the mean absolute error was 0.41 eV (46% of the mean size) in rev-vdW-DF2, 0.50 (55%) in r²SCAN+rVV10, 0.35 (39%) in optB88-vdW and 0.16 (18%) in RPBE. On average rev-vdW-DF2 put the 7 from the gas 0.56 eV (77%) too low, the 5 splittings on the surface 0.29 eV (31%) too low and the 3 recombinations 0.28 eV (22%) too high. In rev-vdW-DF2, 29 differences between them of over 0.2 eV (0.87 on average) were 58% off, and 86% had the right sign. So rev-vdW-DF2 missed our pass mark (0.2 eV and 25%, with differences under 50% off and 85% right in sign). RPBE met it. Trends between faces are barely tested. No measured case had a halogen, a precursor or a large ligand, or was on Mo or a silicide.", "Against 9 binding energies of H, O and small molecules on Ru, Rh and Ir, derived from measurements, the mean absolute error was 0.33 eV (29% of the mean size) in rev-vdW-DF2, 0.49 (43%) in r²SCAN+rVV10, 0.33 (29%) in optB88-vdW and 0.29 (25%) in RPBE. In rev-vdW-DF2, all of them were too strong. RPBE's error is mostly that of NH₃ and two alkanes, which it binds too weakly or not at all. In rev-vdW-DF2, 7 differences between them of over 0.2 eV (0.61 on average) were 25% off, and 100% had the right sign. So rev-vdW-DF2 missed our pass mark (0.2 eV and 25%, with differences under 50% off and 85% right in sign). Trends between faces are barely tested. No measured case had a halogen, a precursor or a large ligand, or was on Mo or a compound."], "this_network": {"fragments": 47, "steps": {"with a saddle": 66, "with no saddle on their lowest proposed path": 3, "with an estimated top": 3, "dropped, since a fragment of theirs falls apart by itself": 2}, "layers": 11}, "how_steps_are_given": "Each functional's list is the reaction energy and the barrier (electronic, in eV), and log10 of the rate constant per second at 200, 300 and 400 °C. All are for the bare face, and count from reactants that lie apart, so crowding changes them. A rate is the constant times each reactant's coverage, and a landing's is for one site at its dose's pressure. The bonds and the prefactor are rev-vdW-DF2's, and the prefactor goes with the electronic barrier at 300 °C. The lists of fastest steps rank only scissions, chosen transfers and desorption, and not additions or most other reverse steps, which may be faster.", "cycle": {"simulation": "rev-vdW-DF2's at 300 °C", "outcome": "unlimited growth", "its last cycle's balance for each Co atom, to two figures, without traces but with side reactions, which an endless supply of gas can make huge": "0.51 [CoCl2]2(g) → Co(s) + Cl2(g)", "doubt": "For its gases to leave at 300 °C, the model's crowding has to weaken their binding: Cl2's by at least 2.8 eV. On a real face they may stay, or react in another way.", "route": "One closed route along that cycle's net flows, for one unit of Co. Others run beside it, so its net reaction needn't be the balance. By rev-vdW-DF2's free energies, about 1e-4 Pa of each by-product would stop it, and the model lets none build up. On balance this route takes up no CH3CH2OH.", "net": {"reaction": "1/2 [CoCl2]2(g) → Co(s) + Cl2(g)", "electronic energy, and free energy at 200, 300 and 400 °C with each gas at 1 bar, in eV": {"rev-vdW-DF2": [1.0, 0.86, 0.83, 0.81], "r²SCAN+rVV10": [1.73, 1.59, 1.56, 1.54], "optB88-vdW": [1.14, 0.99, 0.97, 0.94], "RPBE": [1.41, 1.27, 1.24, 1.22]}, "agreement": "The functionals agree on the sign at 300 °C, where they differ by up to 0.73 eV, or 63% of its mean size.", "by_other_methods": {"about": "Enthalpy at 298 K, partly from measurement. The gases and the solid's free atoms are in each method, in Gaussians, with rev-vdW-DF2's vibrations. The atoms condense by their elements' measured enthalpies of sublimation (CRC Handbook, 2000), and a compound forms from its elements in rev-vdW-DF2. It has no spin–orbit coupling, whose lowering of a heavy atom would put deposition further downhill. No rate or simulation uses it. Against the tabulated enthalpies of 12 reductions of gaseous halides and oxides by H₂, the mean absolute error was 0.46 eV (20% of the mean size) in ωB97M-V, 0.55 (23%) in ωB97M(2) and 0.35 (15%) in CCSD(T). So ωB97M-V missed our pass mark (0.5 eV and 15%). On the 26 reactions by which the slabs' methods were checked, the mean absolute error was 0.72 eV (21% of the mean size) in ωB97M-V, 0.85 (25%) in ωB97M(2) and 0.32 (9.4%) in CCSD(T). On the 3 that burn ligands, the mean absolute error was 1.68 eV (2.7% of the mean size) in ωB97M-V, 1.68 (2.7%) in ωB97M(2) and 0.32 (2.1%) in CCSD(T) (on the 1 that gave a value). No scored case had Rh or Ir. The double hybrid ωB97M(2) can break down on Ni and Co complexes: it gives 4.0 eV for Ni(CO)4 → Ni + 4 CO, over twice CCSD(T)'s 1.9. No scored case had Co.", "enthalpy_at_25_°C_eV": {"ωB97M-V": 1.66, "ωB97M(2)": 1.85}}}, "doses": [{"dose": "CoCl2", "sum": "1/2 [CoCl2]2(g) → Co(s) + Cl2(g)", "steps": [{"step": "[CoCl2]2(g) → 2 CoCl2*", "times": "1/2", "rev-vdW-DF2": [-5.22, 0.0, 3.7, 3.6, 3.3], "r²SCAN+rVV10": [-4.8, 0.0, 3.7, 3.5, 2.7], "optB88-vdW": [-5.14, 0.0, 3.7, 3.6, 3.1], "RPBE": [-2.94, 0.0, 3.1, 1.4, 0.1]}, {"step": "CoCl2* → CoCl* + Cl*, with no saddle by assumption", "note": "Many starts of CoCl2* fell apart as they relaxed on the learned potential PET-MAD, so the simulation lets it split and rejoin with no saddle, beside any path that has one. DFT didn't test that.", "reaction_energy_eV": {"rev-vdW-DF2": 0.04, "r²SCAN+rVV10": -0.18, "optB88-vdW": 0.05, "RPBE": -0.19}}, {"step": "CoCl* → Co* + Cl*", "rev-vdW-DF2": [-0.14, 0.14, 10.5, 10.8, 11.0], "r²SCAN+rVV10": [-0.17, 0.06, 11.4, 11.5, 11.6], "optB88-vdW": [-0.09, 0.18, 10.1, 10.4, 10.6], "RPBE": [0.21, 0.5, 6.7, 7.6, 8.3], "bonds_at_the_saddle": "Co–Cl 3.10 Å", "log10_prefactor": 12.0}, {"step": "2 Cl* → Cl2(g)", "note": "No minimum was found for Cl2*, whose pieces stand for it.", "rev-vdW-DF2": [4.75, 4.75, -34.1, -25.4, -19.3], "r²SCAN+rVV10": [5.43, 5.43, -41.4, -31.4, -24.5], "optB88-vdW": [4.73, 4.73, -33.9, -25.2, -19.2], "RPBE": [3.79, 3.79, -23.9, -17.0, -12.2], "log10_prefactor": 16.3}, {"step": "Co* → Co(s)", "reaction_energy_eV": {"rev-vdW-DF2": -1.03, "r²SCAN+rVV10": -0.95, "optB88-vdW": -0.98, "RPBE": -0.94}}]}]}, "competing_reactions": {"fastest_steps_of_each_reactant_and_ligand": {"CoCl2*": [{"step": "CoCl2* → CoCl* + Cl*, with no saddle by assumption", "values": "as above"}, {"step": "CoCl2* → CoCl* + Cl*", "rev-vdW-DF2": [0.04, 0.23, 10.1, 10.5, 10.9], "r²SCAN+rVV10": [-0.18, 0.1, 11.5, 11.7, 11.8], "optB88-vdW": [0.05, 0.25, 9.9, 10.4, 10.7], "RPBE": [-0.19, 0.29, 9.6, 10.1, 10.5], "bonds_at_the_saddle": "Co–Cl 2.83 Å", "log10_prefactor": 12.6}, {"step": "CoCl2* → CoCl2(g)", "rev-vdW-DF2": [3.39, 3.39, -18.4, -12.3, -8.0], "r²SCAN+rVV10": [3.11, 3.11, -15.4, -9.8, -5.9], "optB88-vdW": [3.31, 3.31, -17.6, -11.6, -7.4], "RPBE": [1.99, 1.99, -3.5, 0.0, 2.5], "log10_prefactor": 17.5}], "CH3CH2OH*": [{"step": "CH3CH2OH* → CH3CH2OH(g)", "rev-vdW-DF2": [0.64, 0.64, 10.0, 11.0, 11.7], "r²SCAN+rVV10": [0.78, 0.78, 8.5, 9.8, 10.6], "optB88-vdW": [0.7, 0.7, 9.4, 10.5, 11.2], "RPBE": [-0.07, 0.0, 13.0, 13.1, 13.1], "log10_prefactor": 16.7}, {"step": "CH3CH2OH* → CH3CH2O* + H*", "rev-vdW-DF2": [-0.85, 0.73, 6.7, 7.8, 8.6], "r²SCAN+rVV10": [-1.09, 0.58, 8.4, 9.2, 9.7], "optB88-vdW": [-0.82, 0.79, 6.2, 7.3, 8.1], "RPBE": [-0.57, 0.88, 5.1, 6.5, 7.4], "bonds_at_the_saddle": "O–H 1.24 Å", "log10_prefactor": 14.2}, {"step": "CH3CH2OH* → CH3CHOH* + H*", "rev-vdW-DF2": [0.1, 0.83, 4.8, 6.1, 7.0], "r²SCAN+rVV10": [0.05, 0.9, 4.0, 5.4, 6.4], "optB88-vdW": [0.23, 0.94, 3.7, 5.1, 6.2], "RPBE": [0.51, 1.11, 1.9, 3.6, 4.9], "bonds_at_the_saddle": "C–H 1.55 Å", "log10_prefactor": 13.4}]}, "the_precursor_alone": {"about": "One dose and purge of the precursor on the clean face at 400 °C, in rev-vdW-DF2's simulation.", "gases_given_off_less_taken_up_per_nm2": {"CoCl2(g)": -11, "Cl2(g)": 9.1, "[CoCl2]2(g)": -1.3}, "left_on_each_nm2": {"Cl*": 8.2}, "doubt": "For its gases to leave at 400 °C, the model's crowding has to weaken their binding: Cl2's by at least 2.4 eV. On a real face they may stay, or react in another way.", "one_of_its_routes": "CoCl2(g) → Co(s) + Cl2(g)", "steps": [{"step": "CoCl2(g) → CoCl2*", "rev-vdW-DF2": [-3.39, 0.0, 1.3, 2.7, 3.5], "r²SCAN+rVV10": [-3.11, 0.0, 2.1, 3.2, 3.7], "optB88-vdW": [-3.31, 0.0, 1.7, 3.0, 3.6], "RPBE": [-1.99, 0.0, 3.7, 3.8, 3.8]}, {"step": "CoCl2* → CoCl* + Cl*, with no saddle by assumption", "values": "as above"}, {"step": "CoCl* → Co* + Cl*", "values": "as above"}, {"step": "2 Cl* → Cl2(g)", "values": "as above"}, {"step": "Co* → Co(s)", "values": "as above"}]}, "by_thermodynamics": {"about": "Each reactant's most favourable overall reaction by itself or with the film, whatever its rate, among the calculated solids and this network's gases, by rev-vdW-DF2's free energy at 300 °C.", "CoCl2": {"reaction": "[CoCl2]2(g) → 2 CoCl2(s)", "electronic energy, and free energy at 200, 300 and 400 °C with each gas at 1 bar, in eV": {"rev-vdW-DF2": [-2.24, -1.0, -0.76, -0.52], "r²SCAN+rVV10": [-3.19, -1.95, -1.71, -1.47], "optB88-vdW": [-2.57, -1.34, -1.09, -0.85], "RPBE": [-0.48, 0.75, 1.0, 1.24]}, "agreement": "The functionals disagree on the sign at 300 °C, where they differ by up to 2.71 eV, or 238% of its mean size."}, "CH3CH2OH": {"reaction": "CH3CH2OH(g) → 1/2 CO2(g) + 3/2 CH4(g)", "electronic energy, and free energy at 200, 300 and 400 °C with each gas at 1 bar, in eV": {"rev-vdW-DF2": [-0.68, -1.36, -1.48, -1.6], "r²SCAN+rVV10": [-0.68, -1.36, -1.48, -1.6], "optB88-vdW": [-0.71, -1.4, -1.52, -1.63], "RPBE": [-0.92, -1.61, -1.72, -1.84]}, "agreement": "The functionals agree on the sign at 300 °C, where they differ by up to 0.24 eV, or 15% of its mean size."}}, "decomposition_in_the_gas": {"method": "Single points in Gaussian bases in our DFT code, on PBE0-D3(BJ) structures, for the single steps that a search with the learned potential OrbMol-v2 found likeliest. Saddles have transition-state theory's rates, and bonds that break without one a ceiling, from rejoining at every collision. The rates are for 10 Pa of the vapour in 100 Pa of N2, and are forward ones alone, so less is lost where the products rejoin. Surfaces, chains and routes of several steps aren't counted, and can be far faster. Against 5 measured rates of silanes' and aluminium alkyls' eliminations at high pressure, the rates were off by a mean factor of 18.1 in ωB97M-V, 19.8 in PBE0-D3(BJ) and 86.0 in r²SCAN-D4. As free-energy barriers, in ωB97M-V, 8 differences between them of over 0.2 eV (0.68 on average) were 29% off, and 100% had the right sign. So ωB97M-V missed our pass mark (tenfold, with differences under 50% off and 85% right in sign). No transition metal's rate was checked, nor the slowing at low pressure. These rates aren't in the simulation.", "CoCl2": {"fastest_at_400_°C": "CoCl2 → CoCl + Cl", "doubts": ["The splitting of Co2Cl4 isn't counted as decomposition. In ωB97M-V, under 0.1% of the formula units in 10 Pa are single CoCl2 at 100 °C, and 99.2% at 400 °C. The total lacks their reactions with each other, and the oligomers' own channels."], "log10 of a ceiling on the calculated channels' forward rate per second at 200, 300 and 400 °C": {"ωB97M-V": [-34.8, -26.1, -20.5], "PBE0-D3(BJ)": [-35.9, -26.8, -21.1], "r²SCAN-D4": [-36.8, -27.6, -21.7], "ωB97M(2)": [-34.3, -25.6, -20.1], "CCSD(T)": [-36.7, -27.6, -21.9]}}, "CH3CH2OH": {"fastest_at_400_°C": "CH3CH2OH → C2H4 + H2O", "log10 of the calculated channels' forward rate per second at 200, 300 and 400 °C": {"ωB97M-V": [-16.4, -11.2, -7.5], "PBE0-D3(BJ)": [-16.1, -10.9, -7.2], "r²SCAN-D4": [-14.7, -9.7, -6.2], "ωB97M(2)": [-16.9, -11.6, -7.8], "CCSD(T)": [-17.1, -11.8, -7.9]}}}}, "simulated_growth": {"about": "Simulated every 25 °C. Growth is the metal's atoms a nm² in the last cycle, and counts from 0.15. It's unlimited, as in chemical vapour deposition, if it's over 30 or if a dose of the precursor by itself still deposits over a quarter as much after 200 to 1,900 s of it, on the shared steps, which lack any traps or routes that this cycle's add. That deposit may then still be changing, by tenfold or more. What one reactant deposits otherwise is named at about that share, and etching is a net loss of the metal. Such rates assume an endless supply of gas. Self-limited growth needn't be saturated, since the cycle may clear the residues that stop a reactant by itself. A window is where growth is self-limited, the metal's share of the deposit is within 9 at.% of the film's, the precursor doesn't go on depositing with its residues, and no foreign solid is named. One is named only if it's favoured at the end of every dose (in unlimited growth, of the precursor's), among the elements and the incomplete set of compounds, nearly all binary, that were calculated. The face also has to hold over one atom a nm² of each of its foreign elements, even if only in whole ligands, so a solid may be favoured within a window too. Of several, the one that gains most for each of its atoms is named, though another may be more stable. All four functionals put every checked deposition from a halide, a carbonyl or RuO4 too far uphill, by about half of its enthalpy's mean size, so a lack of growth, or etching, may be false even where they agree.", "doubt": "For this halide the functionals may err downhill. rev-vdW-DF2's enthalpy of 1/2 [CoCl2]2(g) → Co(s) + Cl2(g) at 25 °C is 0.99 eV, 40% under ωB97M-V's 1.66 (which uses the metal's measured sublimation), and optB88-vdW's is near it. So their growth, above all by the precursor alone, may be false or begin too cold. With no Hubbard U, rev-vdW-DF2 forms CoO from its elements with a static energy of -1.58 eV, 32% less in size than r²SCAN+rVV10's -2.33, so it may miss an oxide. In rev-vdW-DF2 CoCl2's dose is over 10,000 times its vapour pressure at 50 to 225 °C, so it would probably just condense there. The model doesn't let it, so any growth there may be false.", "rev-vdW-DF2": {"outcomes": {"50 to 100 °C": "no growth of Co", "125 to 200 °C": "no growth of Co, with solid CoCl2 favoured", "225 to 275 °C": "no growth of Co", "300 to 525 °C": "unlimited growth", "550 to 650 °C": "unlimited growth, with solid C favoured"}, "°C": [100, 150, 200, 250, 300, 350, 400], "Co in a cycle": [0, 0, 0, 0.035, 0.23, 1.8, 9.1], "Co from the precursor alone": [0, 0, 0, 0.024, 0.23, 1.8, 9.1], "at_275_°C_where_the_cycles_give_no_growth": {"left_on_each_nm2": {"Cl*": 8.7}, "most_limiting_step": "2 Cl* → Cl2(g), in the dose and purge of CoCl2. Its barrier on the bare face is 4.75 eV. Made ten times faster both ways, it raises the growth a few cycles later from 0.083 to 0.27, the most of 3 tried that pile up no residue. Over the last 20 of 200 more cycles the mean growth is 0.27 with that haste, and 0.083 without."}}, "r²SCAN+rVV10": {"outcomes": {"50 to 225 °C": "no growth of Co, with solid CoCl2 favoured", "250 to 525 °C": "no growth of Co", "550 °C": "self-limited growth", "575 to 650 °C": "self-limited growth, with solid C favoured"}, "°C": [100, 150, 200, 250, 300, 350, 400], "Co in a cycle": [0, 0, 0, 0, 0, 0, 0], "Co from the precursor alone": [0, 0, 0, 0, 0, 0, 0], "at_400_°C_where_the_cycles_give_no_growth": {"left_on_each_nm2": {"Cl*": 8.2}, "most_limiting_step": "CH3CH2OH* + Cl* → CH3CH2O* + HCl*, in the dose and purge of CH3CH2OH. Its barrier on the bare face is 1.13 eV. Made ten times faster both ways, it raises the growth a few cycles later from 0.0019 to 0.016, the most of 14 tried that pile up no residue. Over the last 20 of 200 more cycles the mean growth is 0.016 with that haste, and 0.0019 without."}}, "optB88-vdW": {"outcomes": {"50 to 250 °C": "no growth of Co, with solid CoCl2 favoured", "275 to 325 °C": "no growth of Co", "350 to 525 °C": "unlimited growth", "550 to 650 °C": "unlimited growth, with solid C favoured"}, "°C": [100, 150, 200, 250, 300, 350, 400], "Co in a cycle": [0, 0, 0, 0.0074, 0.057, 0.33, 1.0], "Co from the precursor alone": [0, 0, 0, 0.0066, 0.057, 0.33, 1.0], "at_325_°C_where_the_cycles_give_no_growth": {"left_on_each_nm2": {"Cl*": 8.2}, "most_limiting_step": "2 Cl* → Cl2(g), in the dose and purge of CoCl2. Its barrier on the bare face is 4.73 eV. Made ten times faster both ways, it raises the growth a few cycles later from 0.15 to 0.96, the most of 2 tried that pile up no residue. Over the last 20 of 200 more cycles the mean growth is 0.96 with that haste, and 0.15 without."}}, "RPBE": {"outcomes": {"50 to 650 °C": "no growth of Co"}, "°C": [100, 150, 200, 250, 300, 350, 400], "Co in a cycle": [0, 0, 0, 0, 0, 0, 0], "Co from the precursor alone": [0, 0, 0, 0, 0, 0, 0], "at_400_°C_where_the_cycles_give_no_growth": {"left_on_each_nm2": {"Cl*": 4.0}, "most_limiting_step": "2 Cl* → Cl2(g), in the dose and purge of CoCl2. Its barrier on the bare face is 3.79 eV. Made ten times faster both ways, it raises the growth a few cycles later from 0.00037 to 0.0032, the most of 11 tried that pile up no residue. Over the last 20 of 200 more cycles the mean growth is 0.0032 with that haste, and 0.00037 without."}}, "rev-vdW-DF2, if every adsorbate crowds every other": {"50 to 100 °C": "no growth of Co", "125 to 200 °C": "no growth of Co, with solid CoCl2 favoured", "225 to 275 °C": "no growth of Co", "300 to 575 °C": "unlimited growth", "600 to 650 °C": "unlimited growth, with solid C favoured"}, "rev-vdW-DF2, if a metal atom can join or leave the film with one halogen, as at a kink": {"50 to 175 °C": "no growth of Co, with solid CoCl2 favoured", "200 to 250 °C": "no growth of Co", "275 °C": "unlimited growth, with solid CoCl2 favoured", "300 to 525 °C": "unlimited growth", "550 to 650 °C": "unlimited growth, with solid C favoured"}}, "one_simulated_cycle": {"about": "Cycle 21 of rev-vdW-DF2's simulation at 300 °C, on each nm². Only the largest amounts are given.", "doses": [{"dose": "CoCl2", "gases_given_off_less_taken_up": {"Cl2(g)": 0.23, "[CoCl2]2(g)": -0.12, "CoCl2(g)": -0.064}, "left_after_its_purge": {"Cl*": 8.7}}, {"dose": "CH3CH2OH", "gases_given_off_less_taken_up": {"CoCl2(g)": 0.067}, "left_after_its_purge": {"Cl*": 8.5}}]}, "simulated_window_up_to_400_°C": {"rev-vdW-DF2": "none", "r²SCAN+rVV10": "none", "optB88-vdW": "none", "RPBE": "none", "agreement": "No functional has one.", "rev-vdW-DF2, if every adsorbate crowds every other": "none", "rev-vdW-DF2, if a metal atom can join or leave the film with one halogen, as at a kink": "none"}}